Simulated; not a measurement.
{"formula": "LiErF4", "space_group": "I4_1/a", "property": "electric field gradients and quadrupole couplings", "method": {"name": "r²SCAN", "program": "our DFT code", "known_error": "In our tests on 74 crystals, 83 quadrupole couplings of various elements lay typically 10% from the measured ones, and within 25% four times in five, though small ones can be far off."}, "notes": ["The gradients are for atoms at rest. Vzz is the tensor's principal value of largest size. A coupling is the size of eQVzz/h, for the isotope's tabulated quadrupole moment Q (Stone, IAEA, INDC(NDS)-0833, 2021).", "Any hyperfine field from the 4f moments of Er is left out.", "The remaining notes are on the crystal's structure and ground state.", "Er is calculated as trivalent, with its 4f electrons held in the core, so their moment and levels are left out. Its PAW file is pslibrary's, regenerated with an added f projector that was set by agreement with VASP.", "The gap in r²SCAN is usually too narrow, but the 4f levels that are left out, above all Pr's and Tb's, can really lie inside a wide gap, and make the real one narrower still."], "caution": "The crystal's structure or ground state is in some doubt; see the notes after the results.", "values": {"sites": {"Li": {"Vzz_1e21_V_per_m2": 0.117, "asymmetry": 0.0, "Vzz_axis": "along c", "isotope": "7Li", "quadrupole_coupling_size_MHz": 0.113, "highest_NQR_line_MHz": 0.056}, "Er": {"Vzz_1e21_V_per_m2": null}, "F": {"Vzz_1e21_V_per_m2": -3.22, "asymmetry": 0.46}}}, "structure": {"origin_choice": 2, "cell": {"a": 5.119, "c": 10.558}, "sites": [["Li", "4a", 0, 0.25, 0.125], ["Er", "4b", 0, 0.25, 0.625], ["F", "16f", 0.1657, 0.0324, 0.7939]], "relaxed_in": "r²SCAN", "starting_structure": "a calculated one, made by putting other elements into a structure from the Materials Project or the Crystallography Open Database and relaxing it with the learned potential PET-OMat"}, "ground_state": {"method": "r²SCAN", "program": "our DFT code", "energy_above_hull_meV_per_atom": 0, "magnetic_order_without_4f_moments": "none"}, "notes_on_the_results": {"notes": ["In 10²¹ V/m², Vzz comes out as −6.22 (asymmetry 0.00) at Er. That isn't given as a value, since the 4f electrons are frozen as a round shell, which leaves out their own gradient.", "The remaining notes are on the crystal's structure and ground state.", "Only estimates put some other structures of this formula higher, so one may still be lower. They rest partly on a stored DFT result in VASP's r²SCAN, shifted by a fit to the scale of our DFT code's r²SCAN, and partly on a structure that a learned potential relaxed, and DFT didn't."]}, "run_times": {"this_property": ["Our DFT code, r²SCAN single point with electric field gradients (12 atoms, 300 k-points): 10 s on 4 vCPUs (Intel Xeon)."]}}